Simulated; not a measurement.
{"formula": "LaY2Pd", "space_group": "Pnma", "property": "electric field gradients and quadrupole couplings", "method": {"name": "r²SCAN", "program": "our DFT code", "known_error": "In our tests on 74 crystals, none a known magnet or with a U, 83 quadrupole couplings lay typically 10% from the measured ones, but small ones can be far off, and in four salts with nearly degenerate d orbitals Fe's Mössbauer splittings were mostly 1.6 to 3 times too large."}, "notes": ["The gradients are for atoms at rest. Vzz is the tensor's principal value of largest size. A coupling is the size of eQVzz/h, for the isotope's tabulated quadrupole moment Q (Stone, IAEA, INDC(NDS)-0833, 2021).", "The gradient at Pd is what is left of large parts that cancel. In our repeats of gradients over 0.3 × 10²¹ V/m² that passed our other checks, our DFT code's and VASP's sizes differed by over a quarter at 3 of 36 sites of Pd and 12 of 55 of Pt.", "The gradients are those of the magnetic state, whose order, uneven filling of the orbitals or slight distortion can give a site a gradient or an asymmetry that the structure's symmetry forbids. Where it makes a site's atoms differ, the largest is given. An NQR line leaves out the hyperfine field of that order, which would split it."], "caution": "Some of these results are doubtful; see the notes after them.", "structure": {"cell": {"a": 7.18, "b": 10.163, "c": 6.563}, "sites": [["La", "4c", 0.0341, 0.25, 0.137], ["Y", "8d", 0.1718, 0.0642, 0.6749], ["Pd", "4c", 0.3839, 0.25, 0.9275]], "relaxed_in": "r²SCAN", "starting_structure": "a calculated one from the Alexandria database"}, "values": {"sites": {"La": {"Vzz_1e21_V_per_m2": 6.05, "asymmetry": 0.52, "Vzz_axis": "at 33° to its shortest bond (to Pd)", "isotope": "139La", "quadrupole_coupling_size_MHz": 30.1, "highest_NQR_line_MHz": 6.27}, "Y": {"Vzz_1e21_V_per_m2": 4.4, "asymmetry": 0.58}, "Pd": {"Vzz_1e21_V_per_m2": 15.0, "asymmetry": 0.51, "isotope": "105Pd", "quadrupole_coupling_size_MHz": 240, "highest_NQR_line_MHz": 68.7}}}, "ground_state": {"method": "r²SCAN", "program": "our DFT code", "energy_above_hull_meV_per_atom": 12, "magnetic_order": "ferromagnetic", "kind_of_order_is_decided_in_this_method": false}, "notes_on_the_results": {"notes": ["At Y and Pd, a coarser mesh of k-points may change the gradient by up to a quarter, or by 0.04 × 10²¹ V/m² where it is small.", "The remaining notes are on the crystal's structure and ground state.", "DFT often gives a metal weak moments that the real one lacks, so this one's may not be real."]}, "run_times": {"this_property": ["Our DFT code, r²SCAN single point with electric field gradients, 2 runs (16 atoms, spin-polarised): 78 s (200 k-points) and 87 s (400 k-points) on 16 vCPUs (AMD EPYC)."]}}